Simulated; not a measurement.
{"formula": "Rb2ReO4", "space_group": "C2/m", "property": "orbital make-up of the electronic states", "method": {"name": "r²SCAN, with Löwdin's projections of the states", "program": "our DFT code", "known_error": "In our tests on 61 crystals, our DFT code and VASP agreed within 0.05 eV on a centre and 1 point on a share nine times in ten, but another choice of orbitals often changes a share by 10 to 60% of itself, and typically moves a centre by 0.1 eV, or by 0.3 for an early metal's d and 0.7 for a metal's p."}, "notes": ["Our DFT code projects the states on free atoms' orbitals, made orthogonal by Löwdin's method, and our own script averages over energy, so counts and shares are approximate.", "A shell's centre is the mean energy of the middle 80% of its filled states, over all its element's atoms, and its marks are the means around their 10% and 90% points. Its count includes its share of the bonds, so a formally empty shell has one too.", "What a shell has below the lowest energy that is counted, as in the 2s bands of N, O and F, is left out, so its count can be short.", "Energies are from the valence-band top, and states are counted down to −12 eV, or −17 for Rb 4p. A shell may have gaps between its marks, so its centre is a mean and needn't be a level. Weight in a distant band can pull a mark far out, and the centre too.", "The shares of the highest filled and the lowest empty state are means over any states that are degenerate with them. Those within 0.3 eV can differ, since a flatter band nearby can outweigh that state.", "The rest of the states lies in shells that aren't named, such as most elements' outer s, or in no orbital, as between the atoms. Most metals' empty p shells aren't projected on, so their neighbours' counts and shares take in part of that weight.", "These states are calculated without spin–orbit coupling, which would split Rb 4p and Re 5d.", "The remaining notes are on the crystal's structure and ground state.", "r²SCAN can choose the wrong magnetic order, or give one to a crystal that really has none."], "caution": "The crystal's structure or ground state is in some doubt; see the notes after the results.", "structure": {"cell": {"a": 13.171, "b": 6.303, "c": 7.742, "beta": 117.4}, "sites": [["Rb", "4i", 0.013, 0, 0.2394], ["Rb", "4i", 0.3446, 0, 0.2533], ["Re", "4i", 0.3244, 0, 0.7729], ["O", "4i", 0.1717, 0, 0.6493], ["O", "4i", 0.4176, 0, 0.6635], ["O", "8j", 0.1456, 0.2533, 0.1023]], "relaxed_in": "r²SCAN", "starting_structure": "a calculated one, made by putting other elements into a structure from the Materials Project or the Crystallography Open Database and relaxing it with the learned potential PET-OMat"}, "values": {"filled_shells": {"Rb 4p": {"electrons_per_atom": 6.0, "centre_eV": -11.73, "lower_mark_eV": -12.0, "upper_mark_eV": -11.5}, "Re 5d": {"electrons_per_atom": 4.2, "centre_eV": -6.71, "lower_mark_eV": -7.3, "upper_mark_eV": -2.7}, "O 2p": {"electrons_per_atom": 4.9, "centre_eV": -5.01, "lower_mark_eV": -7.1, "upper_mark_eV": -3.6}}, "shares_within_0.3_eV_of_the_valence_band_top_percent": {"O 2p": 44, "Re 5d": 44, "the rest": 12}, "shares_within_0.3_eV_of_the_conduction_band_bottom_percent": {"Re 5d": 50, "O 2p": 37, "the rest": 13}, "shares_of_the_highest_filled_state_percent": {"Re 5d": 45, "O 2p": 45, "the rest": 10}, "shares_of_the_lowest_empty_state_percent": {"Re 5d": 49, "O 2p": 37, "the rest": 14}}, "ground_state": {"method": "r²SCAN", "program": "our DFT code", "energy_above_hull_meV_per_atom": 23, "magnetic_order": "antiferromagnetic"}, "notes_on_the_results": {"notes": ["The highest energy at which Rb 4p holds most of the states is −11.36 eV, and the next band begins 3.95 eV above that.", "The remaining notes are on the crystal's structure and ground state.", "Where a spin is spread over several atoms, as here, the gap in r²SCAN was typically about half of HSE06's in our tests."]}, "run_times": {"this_property": ["Our DFT code, r²SCAN single point with density of states (28 atoms, 48 k-points, 360-point k-mesh for the density of states, spin-polarised): 3.3 min on 16 vCPUs (Intel Xeon)."]}}